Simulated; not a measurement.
{"formula": "Ta2V3Si", "space_group": "R-3m", "property": "optical response and colour of a metal", "method": {"name": "r²SCAN", "program": "dft", "known_error": "In our tests on 21 metals, its reflectance near 633 nm missed the measured one by 4 percentage points in the median, but by 19 to 28 in copper, TiN and AuAl₂, and in an earlier test by 38 in VN."}, "notes": ["The spectrum is that of independent particles, without local fields or spin–orbit coupling. The free electrons' damping isn't calculated, but taken as 0.1 eV. The transitions between bands are smeared by 0.1 eV, and their lifetimes, which would smooth peaks and dips, are left out.", "A reflectance is a flat surface's at normal incidence, and the colour is that of its mirror reflection in daylight. They and ε are means over polarisations. The film is free-standing and has that mean ε, and the sunlight is AM1.5G. The sphere is far smaller than the wavelength, and a value for a range is a mean over photon energy. The dip is the lowest clear local minimum from 390 to 750 nm, and its place is only rough.", "The lowest plasmon is taken as the first energy at which ε₁ rises through zero with an ε₂ under 2, or under 5 if that zero is sharp. The strongest peak of energy loss can lie far higher. Over 8 eV ε₁ often grazes zero, so the plasmon can be many eV wide, and another zero could have counted. Its energy hasn't been tested against measurement."], "caution": "The crystal's structure or ground state is in some doubt; see the notes after the results.", "values": {"unscreened_plasma_energy_of_free_electrons_eV": 3.43, "least_unscreened_plasma_energy_over_polarisations_eV": 3.37, "polarisation_of_plasmon_and_onset": "none, as they are those of the mean ε", "lowest_plasmon_eV": 20.81, "interband_onset_eV": null, "reflectance_percent": {"450 nm": 56, "550 nm": 61, "633 nm": 56, "650 nm": 55}, "permittivity_at_633_nm": {"ε1": 6.1, "ε2": 28}, "dip_in_reflectance": {"wavelength_nm": 690, "reflectance_percent": 55}, "interband_ε2": {"0.5 eV": 125, "0.75 eV": 67, "1 eV": 34, "1.25 eV": 32, "1.5 eV": 30, "2 eV": 29, "3 eV": 17, "5 eV": 13}, "colour_CIELAB": {"L*": 81, "a*": -3, "b*": 3, "C*": 5}, "sunlight_absorbed_by_an_opaque_piece_percent": 39, "daylight_through_a_10_nm_film_percent": 15, "width_of_hyperbolic_range_eV": 0.0, "absorption_of_a_small_sphere_in_water_um2_per_um3": {"400 to 700 nm": 12, "700 to 1350 nm": 4.6}, "mean_interband_ε2_from_800_to_2500_nm": 51}, "structure": {"cell": {"a": 4.921, "c": 12.545}, "sites": [["Ta", "6c", 0, 0, 0.3743], ["V", "9d", 0.5, 0, 0.5], ["Si", "3a", 0, 0, 0]], "relaxed_in": "r²SCAN", "starting_structure": "a calculated one from the Alexandria database"}, "ground_state": {"method": "r²SCAN", "program": "dft", "energy_above_hull_meV_per_atom": 43, "magnetic_order": "none"}, "notes_on_the_results": {"notes": ["The free electrons' plasma energy is 3.43 eV (3.4 across c and 3.5 along c). The mean ε₁ first rises through zero at 1.29 eV, but with an ε₂ of 33 that is too damped to count as a plasmon. The lowest zero that is sharp, or has little loss, is the plasmon at 20.81 eV.", "The mean ε₂ of the transitions between bands is already over 1 at 0.3 eV, the lowest energy that is looked at, so no onset is given. A clear window, in which it stays under 1 just above the plasmon, is looked for only where the plasmon lies under 5 eV.", "At 633 nm, depending on the polarisation, it reflects 57% across c and 54% along c, a contrast of 4 points by the unrounded values.", "The absorption of a small sphere of it in water has no strong, clear peak between 0.5 and 5 eV, but rises to 42 μm² per μm³ by 5 eV. The sphere's plasmon needs ε₁ near −3.5 and a small ε₂.", "From 3.65 eV to 4.19 eV, ε₁ is negative for one polarisation and positive for another, and that is the widest of several such stretches. But to count as hyperbolic it has to be larger in size than ε₂ in both, and no such range is 0.05 eV wide. Within that stretch it comes nearest at 3.86 eV, where ε is −1.0 + 14i across c and 0.85 + 13i along c.", "The remaining notes are on the crystal's structure and ground state.", "Another structure of this formula, one from the Materials Project in space group P6_3/mmc, lies 7 meV per atom below the crystal."]}, "run_times": {"this_property": ["r²SCAN single point with independent-particle optics (6 atoms, 9×9×9 k-mesh, 88 bands, k·p interpolation between the k-points): 1.9 min on 4 vCPUs (Intel Xeon)."]}}